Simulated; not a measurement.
{"material": "PbI₂ on BiTeCl", "family": "stacked monolayers of unlike semiconductors", "design": {"first": "BiTeCl", "second": "PbI2"}, "what": "The band offsets of one monolayer on another. The barrier for an electron is the second sheet's conduction edge less the first's, and for a hole the first's valence edge less the second's. Where a sheet's two faces are of different elements, the one named last faces the other sheet. A polar sheet's free structure may be given either way up. No sheet's stability was tested. Structures are Cartesian, in Å.", "method": "The programs are VASP 6.6.1 (our patched build r9) and our DFT code, both without spin polarisation. Each free sheet is relaxed in r²SCAN+rVV10 in VASP, within its structure type, after a rough relaxation in PBEsol. Its band edges against the vacuum are from HSE06 in VASP, plus a shift by spin–orbit coupling. Its r²SCAN edges, which are given for comparison, are also VASP's, without the coupling. For BiTeCl, the spin–orbit shift is the difference between HSE06's bands with and without the coupling, in our DFT code. That sheet's bands are then interpolated onto a finer k-mesh, with the help of r²SCAN's bands with the coupling, also from our DFT code. The rise in the vacuum level across BiTeCl is from HSE06 in VASP, plus what the coupling adds to it in our DFT code's HSE06. For PbI₂, the spin–orbit shift is the difference between HSE06's bands with and without the coupling, in our DFT code. That sheet's bands are then interpolated onto a finer k-mesh, with the help of r²SCAN's bands with the coupling, also from our DFT code. A slightly strained common cell gives the spacing, the binding and the dipole that joining makes, which is added to the offsets. The stack is relaxed in r²SCAN+rVV10 in VASP, with no dipole correction, and then in our DFT code, with a dipole correction, to forces of 0.03 eV/Å. Its binding and dipole are from single points in r²SCAN+rVV10 in our DFT code, with a dipole correction and without spin–orbit coupling. The common cell stands for a twisted or incommensurate stack, on which the spacing and binding depend. The sheets' mixing of states and screening of each other are left out, as are excitons, and an alloy is one ordered cell. The check against measurements used only VASP, with spin–orbit shifts from r²SCAN, so the steps in our DFT code are untested against measurement.", "check_against_measurements": {"summary": "No barrier for electrons was scored against a measurement in this family. Five between dichalcogenides of Mo, W or Pt were missed by 0.07 eV on average (Baranowski 2017, Li 2021, Catanzaro 2023, Zhao 2024, Zhang 2025). The one that was found for another sheet, from MoS₂ into BN, is converted from two measurements for holes that disagree (Xing 2020, Huberich 2026), and the calculation is 1.3 eV under their mean. The barrier for holes failed its check, mostly through doubtful measurements that it missed by up to 2.8 eV, as from WSe₂ into SnS₂ (Zribi 2019). It was 0.4 to 0.5 eV too small into BN from three dichalcogenides (Ulstrup 2019, Sushko 2020, Magorrian 2022), and 0.4 too large from MoSe₂ into PbI₂ (Xiao 2020). From WS₂ into GaS it is 0.97 eV, against 0.58 for stoichiometric GaS and 0.92 for a sulphur-poor film (Lu 2021). The least change below is a guess from those misses. No binding energy was checked.", "properties": {"barrier for electrons": {"bar": "unchecked", "least_change_taken_as_resolved": "0.6 eV"}}, "failed": {"barrier for holes": "an error in a change of 1.12 eV, against a bar of 0.35 and 1.07 for predicting no change, mostly through three doubtful measurements among nine"}}, "caution": "Some of these results are doubtful; see the notes after them.", "first": {"name": "BiTeCl", "formula": "BiTeCl", "structure_type": "octahedra, like CdI₂", "edges_against_the_facing_vacuum_eV": {"r2SCAN": {"valence": -7.133, "conduction": -4.96}, "HSE06": {"valence": -7.416, "conduction": -4.944}, "HSE06_with_spin_orbit_shift": {"valence": -7.183, "conduction": -5.846}}, "edges_in_this_cell's_zone": ["Γ", "Γ"], "gap_eV": 1.337, "least_direct_gap_eV": 1.337, "vacuum_rise_from_far_to_facing_side_eV": 1.3, "before_relaxing": {"symbols": ["Cl", "Bi", "Te"], "cell": [[3.7752, 0.0, 0.0], [-1.8876, 3.269419, 0.0], [0.0, 0.0, 17.550974]], "positions": [[0.0, 2.179613, 7.0], [0.0, 0.0, 8.489593], [1.8876, 1.089806, 10.550974]]}, "relaxed": {"symbols": ["Cl", "Bi", "Te"], "cell": [[4.247868, 0.0, 0.0], [-2.123934, 3.678762, 0.0], [0.0, 0.0, 17.38931]], "positions": [[-0.0, 2.452508, 7.0], [-0.0, 0.0, 8.623537], [2.123934, 1.226254, 10.38931]]}}, "second": {"name": "PbI2", "formula": "PbI2", "structure_type": "octahedra, like CdI₂", "edges_against_the_facing_vacuum_eV": {"r2SCAN": {"valence": -6.648, "conduction": -3.652}, "HSE06": {"valence": -6.923, "conduction": -3.611}, "HSE06_with_spin_orbit_shift": {"valence": -6.747, "conduction": -4.297}}, "edges_in_this_cell's_zone": ["0.29 Å⁻¹ from Γ", "Γ"], "gap_eV": 2.45, "least_direct_gap_eV": 2.702, "vacuum_rise_from_far_to_facing_side_eV": 0.0, "before_relaxing": {"symbols": ["I", "Pb", "I"], "cell": [[4.4902, 0.0, 0.0], [-2.2451, 3.888627, 0.0], [0.0, 0.0, 17.543427]], "positions": [[0.0, 2.592418, 7.0], [0.0, 0.0, 8.771713], [2.2451, 1.296209, 10.543427]]}, "relaxed": {"symbols": ["I", "Pb", "I"], "cell": [[4.564774, 0.0, 0.0], [-2.282387, 3.95321, 0.0], [0.0, 0.0, 17.767776]], "positions": [[-0.0, 2.635473, 7.0], [-0.0, 0.0, 8.883888], [2.282387, 1.317737, 10.767776]]}}, "alignment": "type II, with electrons in BiTeCl and holes in PbI₂, 0.92 eV apart", "barriers_from_first_into_second_eV": {"electron": 1.53, "hole": -0.417}, "stack": {"principal_strains": [[0.0164, 0.0164], [-0.0156, -0.0156]], "spacing_A": 3.387, "rigid_binding_meV_per_A2": 8.63, "rise_of_second_sheet_by_the_dipole_eV": -0.019, "before_relaxing": {"symbols": ["Cl", "Bi", "Te", "Cl", "Bi", "Te", "Cl", "Bi", "Te", "Cl", "Bi", "Te", "Cl", "Bi", "Te", "Cl", "Bi", "Te", "Cl", "Bi", "Te", "Cl", "Bi", "Te", "Cl", "Bi", "Te", "Cl", "Bi", "Te", "Cl", "Bi", "Te", "Cl", "Bi", "Te", "Cl", "Bi", "Te", "I", "Pb", "I", "I", "Pb", "I", "I", "Pb", "I", "I", "Pb", "I", "I", "Pb", "I", "I", "Pb", "I", "I", "Pb", "I", "I", "Pb", "I", "I", "Pb", "I", "I", "Pb", "I", "I", "Pb", "I", "I", "Pb", "I"], "cell": [[15.566357, 0.0, 0.0], [-7.78318, 13.48086, 0.0], [0.0, 0.0, 24.631086]], "positions": [[-1.796119, 10.715556, 10.38931], [-3.592237, 12.443871, 8.765773], [-4.190943, 10.024229, 7.0], [2.394823, 9.678566, 10.38931], [0.598705, 11.406882, 8.765773], [-1e-06, 8.98724, 7.0], [6.585766, 8.641577, 10.38931], [4.789647, 10.369892, 8.765773], [4.190942, 7.950251, 7.0], [10.776708, 7.604588, 10.38931], [8.98059, 9.332903, 8.765773], [8.381884, 6.913262, 7.0], [-0.598707, 6.567599, 10.38931], [-2.394825, 8.295914, 8.765773], [-2.993531, 5.876272, 7.0], [3.592236, 5.530609, 10.38931], [1.796118, 7.258925, 8.765773], [1.197412, 4.839283, 7.0], [7.783178, 4.49362, 10.38931], [5.98706, 6.221935, 8.765773], [5.388354, 3.802294, 7.0], [11.97412, 3.456631, 10.38931], [10.178002, 5.184946, 8.765773], [9.579296, 2.765305, 7.0], [0.598706, 2.419642, 10.38931], [-1.197412, 4.147957, 8.765773], [13.770239, 1.728315, 7.0], [4.789648, 1.382652, 10.38931], [2.99353, 3.110968, 8.765773], [2.394824, 0.691326, 7.0], [8.98059, 0.345663, 10.38931], [7.184472, 2.073978, 8.765773], [-1.197413, 13.135197, 7.0], [5.388353, 12.789534, 10.38931], [11.375415, 1.036989, 8.765773], [2.993529, 12.098208, 7.0], [-5.987061, 11.752545, 10.38931], [0.0, 0.0, 8.765773], [7.184472, 11.061219, 7.0], [10.687571, 0.17, 17.631086], [11.984767, 2.41681, 15.747198], [9.390374, 2.41681, 13.86331], [6.795982, 6.91043, 17.631086], [8.093178, 9.15724, 15.747198], [5.498785, 9.15724, 13.86331], [6.795982, 2.41681, 17.631086], [8.093178, 4.66362, 15.747198], [5.498785, 4.66362, 13.86331], [-0.987197, 11.40405, 17.631086], [8.093178, 0.17, 15.747198], [5.498785, 0.17, 13.86331], [2.904392, 9.15724, 17.631086], [4.201588, 11.40405, 15.747198], [1.607195, 11.40405, 13.86331], [2.904393, 4.66362, 17.631086], [4.201589, 6.91043, 15.747198], [1.607196, 6.91043, 13.86331], [2.904393, 0.17, 17.631086], [4.201589, 2.41681, 15.747198], [1.607196, 2.41681, 13.86331], [-0.987197, 6.91043, 17.631086], [0.309999, 9.15724, 15.747198], [-2.284394, 9.15724, 13.86331], [-0.987196, 2.41681, 17.631086], [0.31, 4.66362, 15.747198], [-2.284393, 4.66362, 13.86331], [6.795981, 11.40405, 17.631086], [0.31, 0.17, 15.747198], [13.281964, 0.17, 13.86331], [-4.878786, 9.15724, 17.631086], [-3.58159, 11.40405, 15.747198], [-6.175983, 11.40405, 13.86331], [10.687571, 4.66362, 17.631086], [-3.58159, 6.91043, 15.747198], [9.390374, 6.91043, 13.86331]]}, "relaxed": {"symbols": ["Cl", "Bi", "Te", "Cl", "Bi", "Te", "Cl", "Bi", "Te", "Cl", "Bi", "Te", "Cl", "Bi", "Te", "Cl", "Bi", "Te", "Cl", "Bi", "Te", "Cl", "Bi", "Te", "Cl", "Bi", "Te", "Cl", "Bi", "Te", "Cl", "Bi", "Te", "Cl", "Bi", "Te", "Cl", "Bi", "Te", "I", "Pb", "I", "I", "Pb", "I", "I", "Pb", "I", "I", "Pb", "I", "I", "Pb", "I", "I", "Pb", "I", "I", "Pb", "I", "I", "Pb", "I", "I", "Pb", "I", "I", "Pb", "I", "I", "Pb", "I", "I", "Pb", "I"], "cell": [[15.566357, 0.0, 0.0], [-7.78318, 13.48086, 0.0], [0.0, 0.0, 24.648665]], "positions": [[-1.796565, 10.827957, 10.369546], [-3.572673, 12.495745, 8.740652], [-4.125205, 10.058686, 7.022478], [2.476899, 9.689032, 10.385297], [0.633951, 11.43563, 8.836686], [0.034347, 9.015112, 7.10981], [6.681174, 8.686329, 10.32588], [4.823001, 10.377944, 8.749864], [4.186978, 7.917051, 7.085977], [10.788175, 7.702135, 10.369804], [9.00825, 9.375468, 8.720898], [8.388493, 6.900836, 7.078273], [-0.62872, 6.584624, 10.403618], [-2.380211, 8.349358, 8.825354], [-3.005401, 5.938055, 7.100187], [3.599655, 5.520688, 10.399416], [1.80468, 7.27397, 8.8507], [1.179423, 4.892784, 7.078353], [7.809673, 4.529977, 10.440129], [6.004755, 6.238757, 8.83872], [5.41671, 3.822633, 7.107099], [11.960931, 3.4352, 10.38348], [10.18557, 5.225674, 8.852576], [9.575843, 2.813258, 7.119722], [0.547939, 2.387169, 10.296356], [-1.211006, 4.177338, 8.797658], [13.733113, 1.798505, 7.011947], [4.743854, 1.433921, 10.361205], [2.98603, 3.135887, 8.781413], [2.434767, 0.752658, 6.982283], [9.016242, 0.367442, 10.409168], [7.201422, 2.105199, 8.862616], [-1.122422, 13.186001, 7.089366], [5.454901, 12.774208, 10.28109], [11.391442, 1.054056, 8.792125], [2.997732, 12.108941, 7.059676], [-5.988113, 11.82781, 10.24898], [0.007868, 0.02654, 8.659191], [7.188073, 11.054176, 6.962042], [10.678684, 0.178653, 17.60683], [11.973867, 2.432698, 15.691995], [9.403431, 2.418473, 13.728827], [6.718741, 6.837645, 17.598253], [8.034145, 9.10764, 15.72756], [5.449142, 9.167263, 13.771002], [6.817426, 2.366303, 17.614574], [8.063582, 4.622868, 15.665475], [5.488177, 4.583853, 13.720714], [-0.94766, 11.34077, 17.537343], [8.107592, 0.152246, 15.65042], [5.505085, 0.087593, 13.760475], [2.847907, 9.10034, 17.521535], [4.169484, 11.398372, 15.689587], [1.612345, 11.425076, 13.69442], [2.893059, 4.624948, 17.562495], [4.172253, 6.855746, 15.613476], [1.611241, 6.864348, 13.646117], [2.946037, 0.110004, 17.634586], [4.225759, 2.355735, 15.695041], [1.645293, 2.32685, 13.801476], [-1.00001, 6.90609, 17.500588], [0.295199, 9.123944, 15.543733], [-2.352089, 9.101292, 13.685472], [-0.991676, 2.458501, 17.611427], [0.313838, 4.640804, 15.620245], [-2.281925, 4.645803, 13.719757], [6.740688, 11.365288, 17.643751], [0.307373, 0.144716, 15.779831], [13.307793, 0.191493, 13.831944], [-4.902199, 9.097281, 17.595433], [-3.585103, 11.342308, 15.684801], [-6.232797, 11.358651, 13.851508], [10.651636, 4.673081, 17.599063], [-3.62628, 6.879651, 15.625485], [9.296411, 6.886163, 13.74651]]}}, "notes_on_the_results": {"warnings": ["One barrier is too near zero for this method to settle the type of alignment."]}, "run_times": ["HSE06 bands of a free sheet in our DFT code, on 12×12 k-points, 2 runs (3 atoms): 20 to 80 s each on 16 vCPUs (Intel Xeon).", "HSE06 bands of a free sheet with spin–orbit coupling in our DFT code, on 12×12 k-points, 2 runs (3 atoms): 348 to 552 s each on 16 vCPUs (Intel Xeon).", "r²SCAN bands of a free sheet with spin–orbit coupling in our DFT code, on 24×24 k-points, 2 runs (3 atoms): 36 to 67 s each on 16 vCPUs (AMD EPYC, Intel Xeon).", "relaxation in r²SCAN+rVV10, in our DFT code (75 atoms): 260 s on 16 vCPUs (Intel Xeon).", "single point in r²SCAN+rVV10, in our DFT code, 3 runs (36 to 75 atoms): 42 to 78 s each on 16 vCPUs (Intel Xeon)."]}